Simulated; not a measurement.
{"formula": "RhPdSn", "space_group": "Pnma", "property": "orbital make-up of the electronic states", "method": {"name": "r²SCAN, with Löwdin's projections of the states", "program": "our DFT code", "known_error": "In our tests on 61 crystals, our DFT code and VASP agreed within 0.05 eV on a centre and 1 point on a share nine times in ten, but another choice of orbitals often changes a share by 10 to 60% of itself, and typically moves a centre by 0.1 eV, or by 0.3 for an early metal's d and 0.7 for a metal's p."}, "notes": ["Our DFT code projects the states on free atoms' orbitals, made orthogonal by Löwdin's method, and our own script averages over energy, so counts and shares are approximate.", "A shell's centre is the mean energy of the middle 80% of its filled states, over all its element's atoms, and its marks are the means around their 10% and 90% points. Its count includes its share of the bonds, so a formally empty shell has one too.", "Energies are from the Fermi level, and states are counted down to −12 eV, or −17 for Sn 5s and Sn 5p. A shell may have gaps between its marks, so its centre is a mean and needn't be a level. Weight in a distant band can pull a mark far out, and the centre too.", "Densities of states are of both spins, and are converged to about 5%, except beside narrow peaks and in dips. Those at the Fermi level are averaged over about 0.1 eV, so beside a steep edge they take in its tail.", "The rest of the states lies in shells that aren't named, such as most elements' outer s, or in no orbital, as between the atoms. Most metals' empty p shells aren't projected on, so their neighbours' counts and shares take in part of that weight.", "These states are calculated without spin–orbit coupling, which would split Sn 5p."], "values": {"filled_shells": {"Rh 4d": {"electrons_per_atom": 8.5, "centre_eV": -2.32, "lower_mark_eV": -4.6, "upper_mark_eV": -0.8}, "Pd 4d": {"electrons_per_atom": 9.3, "centre_eV": -3.07, "lower_mark_eV": -4.9, "upper_mark_eV": -1.2}, "Sn 5s": {"electrons_per_atom": 1.3, "centre_eV": -8.37, "lower_mark_eV": -9.8, "upper_mark_eV": -3.5}, "Sn 5p": {"electrons_per_atom": 2.5, "centre_eV": -4.11, "lower_mark_eV": -6.2, "upper_mark_eV": -1.3}}, "states_at_the_fermi_level_per_eV_per_atom": 0.58, "mean_states_per_eV_per_atom_in_ranges_from_the_fermi_level": {"−1.5 to 0 eV": 0.93, "−0.3 to 0 eV": 0.51, "0 to 0.3 eV": 0.5, "0 to 1.5 eV": 0.35}, "shares_at_the_fermi_level_percent": {"Rh 4d": 46, "Pd 4d": 22, "Sn 5p": 21, "Sn 5s": 4, "the rest": 8}, "states_at_the_fermi_level_per_eV_per_atom_of_its_element": {"Rh 4d": 0.79, "Pd 4d": 0.38, "Sn 5s": 0.062, "Sn 5p": 0.36}}, "structure": {"cell": {"a": 5.595, "b": 4.314, "c": 8.065}, "sites": [["Rh", "4c", 0.1789, 0.25, 0.0691], ["Pd", "4c", 0.039, 0.25, 0.7195], ["Sn", "4c", 0.2072, 0.25, 0.3979]], "relaxed_in": "r²SCAN", "starting_structure": "a calculated one from the Open Quantum Materials Database"}, "ground_state": {"method": "r²SCAN", "program": "our DFT code", "energy_above_hull_meV_per_atom": 0, "magnetic_order": "none"}, "notes_on_the_results": {"notes": ["Within 1.5 eV of the Fermi level the density of states, per eV and atom and averaged over about 0.1 eV, is highest (1.63) at −1.25 eV. Within 1.5 eV of the Fermi level it is lowest (0.24) at +0.50 eV."]}, "run_times": {"this_property": ["Our DFT code, r²SCAN single point with density of states (12 atoms, 280 k-points, 1,440-point k-mesh for the density of states): 1.8 min on 4 vCPUs (Intel Xeon 6975P-C)."]}}